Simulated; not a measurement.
{"formula": "Ti2IrPd", "space_group": "P4/mmm", "property": "optical response and colour of a metal", "method": {"name": "r²SCAN", "program": "dft", "known_error": "In our tests on 21 metals, its reflectance near 633 nm missed the measured one by 4 percentage points in the median, but by 19 to 28 in copper, TiN and AuAl₂, and in an earlier test by 38 in VN."}, "notes": ["The spectrum is that of independent particles, without local fields or spin–orbit coupling. The free electrons' damping isn't calculated, but taken as 0.1 eV. The transitions between bands are smeared by 0.1 eV, and their lifetimes, which would smooth peaks and dips, are left out.", "A reflectance is a flat surface's at normal incidence, and the colour is that of its mirror reflection in daylight. They and ε are means over polarisations. The film is free-standing and has that mean ε, and the sunlight is AM1.5G. The sphere is far smaller than the wavelength, and a value for a range is a mean over photon energy. The dip is the lowest clear local minimum from 390 to 750 nm, and its place is only rough.", "These are the figures of the magnetic order that is given, and can change much with that order. The plasma energy and colour can be far off if the moments are false.", "The lowest plasmon is taken as the first energy at which ε₁ rises through zero with an ε₂ under 2, or under 5 if that zero is sharp. The strongest peak of energy loss can lie far higher. Over 8 eV ε₁ often grazes zero, so the plasmon can be many eV wide, and another zero could have counted. Its energy hasn't been tested against measurement."], "caution": "The crystal's structure or ground state is in some doubt; see the notes after the results.", "values": {"unscreened_plasma_energy_of_free_electrons_eV": 4.28, "least_unscreened_plasma_energy_over_polarisations_eV": 2.4, "polarisation_of_plasmon_and_onset": "across c", "lowest_plasmon_eV": 11.78, "interband_onset_eV": null, "reflectance_percent": {"450 nm": 52, "550 nm": 49, "633 nm": 55, "650 nm": 57}, "permittivity_at_633_nm": {"ε1": -1.1, "ε2": 21}, "dip_in_reflectance": {"wavelength_nm": 560, "reflectance_percent": 49}, "interband_ε2": {"0.5 eV": 58, "0.75 eV": 57, "1 eV": 46, "1.25 eV": 34, "1.5 eV": 24, "2 eV": 20, "3 eV": 18, "5 eV": 12}, "plasmonic_quality_−ε1/ε2_at_633_nm": 0.05, "colour_CIELAB": {"L*": 76, "a*": 3, "b*": -1, "C*": 3}, "sunlight_absorbed_by_an_opaque_piece_percent": 41, "daylight_through_a_10_nm_film_percent": 23, "width_of_hyperbolic_range_eV": 0.0, "absorption_of_a_small_sphere_in_water_um2_per_um3": {"400 to 700 nm": 12, "700 to 1350 nm": 4.7}, "mean_interband_ε2_from_800_to_2500_nm": 44}, "structure": {"cell": {"a": 2.874, "c": 7.363}, "sites": [["Ti", "2g", 0, 0, 0.2379], ["Ir", "1c", 0.5, 0.5, 0], ["Pd", "1d", 0.5, 0.5, 0.5]], "relaxed_in": "r²SCAN", "starting_structure": "a calculated one from the Alexandria database"}, "ground_state": {"method": "r²SCAN", "program": "dft", "energy_above_hull_meV_per_atom": 17, "magnetic_order": "antiferromagnetic"}, "notes_on_the_results": {"notes": ["The free electrons' plasma energy is 4.28 eV (5.0 across c and 2.4 along c). The plasmon is given for light polarised across c, where the crystal conducts best. That polarisation's ε₁ first rises through zero at 1.41 eV, but with an ε₂ of 25 that is too damped to count as a plasmon. The lowest zero that is sharp, or has little loss, is the plasmon at 11.78 eV.", "For light polarised across c, the ε₂ of the transitions between bands is already over 1 at 0.3 eV, the lowest energy that is looked at, so no onset is given. A clear window, in which it stays under 1 just above the plasmon, is looked for only where the plasmon lies under 5 eV.", "At 633 nm, depending on the polarisation, it reflects 58% across c and 50% along c, a contrast of 8 points.", "The absorption of a small sphere of it in water has no strong, clear peak between 0.5 and 5 eV, but rises to 46 μm² per μm³ by 5 eV. The sphere's plasmon needs ε₁ near −3.5 and a small ε₂.", "From 3.02 eV to 4.26 eV, ε₁ is negative for one polarisation and positive for another, and that is the widest of several such stretches. But to count as hyperbolic it has to be larger in size than ε₂ in both, and no such range is 0.05 eV wide. Within that stretch it comes nearest at 4.11 eV, where ε is −2.0 + 17i across c and 2.6 + 21i along c.", "The remaining notes are on the crystal's structure and ground state.", "DFT often gives a metal weak moments that the real one lacks, so this one's may not be real."]}, "run_times": {"this_property": ["r²SCAN single point with independent-particle optics (4 atoms, 3,468 k-points, 1,734-point k-mesh for the optics, 71 bands, k·p interpolation between the k-points, spin-polarised): 3.1 min on 4 vCPUs (AMD EPYC)."]}}